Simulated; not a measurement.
{"formula": "NaSrVF6", "space_group": "P312", "property": "relaxed structure and formation energy", "method": {"name": "r²SCAN+U (U = 1 eV on V)", "program": "dft", "known_error": "On oxides and halides with a U in our tests, it missed measured formation enthalpies by 0.03 eV per atom and volumes by 1% on average. Its competing phases and elements may have used any of our builds. Put on one zero, their energies agreed within 0.13 meV per atom in nine of ten, but about one magnetic run in fifty ended in another state."}, "notes": ["A learned potential took the relaxation's first steps, and DFT finished it. No distortion of lower symmetry was looked for, except any that an order of spins or orbitals brings, so the crystal may be unstable against one.", "The hull is built from a list of measured and predicted phases of these elements, in the same method. Most of those were relaxed by a learned potential and then loosely by DFT, which in a few left the potential's cell as it was.", "The energies of the metals with a U, and of O₂, F₂ and Cl₂, each have a shift that is fitted to measured formation enthalpies.", "In our tests on fluorides of Cr and Co, the method favoured the metal's higher valence by about 0.2 eV per metal atom, which bears on the energy above the hull.", "The formation energy is relative to bcc Na, fcc Sr (ferromagnetic in r²SCAN, unlike the real metal; the moments lower that metal by about 8 meV per Sr atom), V's fitted energy and F₂'s fitted energy.", "In our tests on five chlorides and bromides, the gap in r²SCAN with a U was up to 1.5 eV too narrow. We have tested no fluoride, whose gap may be several eV too narrow.", "r²SCAN+U can choose the wrong magnetic order, or give one to a crystal that really has none."], "caution": "Some of these results are doubtful; see the notes after them.", "values": {"formation_energy_eV_per_atom": -3.519, "energy_above_hull_meV_per_atom": 22, "band_gap_eV": 1.89, "gap_is_direct": false, "least_direct_gap_eV": 1.92, "density_g_per_cm3": 3.42, "volume_Å3_per_atom": 14.87, "magnetic_order": "ferromagnetic", "kind_of_order_is_decided_in_this_method": false, "net_moment_μB_per_formula_unit": 2.0, "dimensions_of_bonding": 3, "is_polar": false, "nearest_neighbours_Å": {"V–F": 1.95, "Na–F": 2.25, "Sr–F": 2.44}, "neighbours": {"Na": "6 F at 2.25 Å [NaF₆ octahedron, angles 74 to 98°]", "Sr": "6 F at 2.44 Å [SrF₆ octahedron, angles 85 to 98°]", "V": "6 F at 1.95 Å [VF₆ octahedron]", "F": "1 V at 1.95 Å, 1 Na at 2.25 Å and 1 Sr at 2.44 Å"}, "shortest_distances_of_other_pairs_Å": {"Na–V": 3.19}, "lowest_mixture_of_other_formulas": [{"formula": "Sr2VF7", "space_group": "P2_1/c", "share_of_atoms": 0.556, "formation_energy_eV_per_atom": -3.856, "structure_is_by_analogy": true}, {"formula": "Na2VF5", "space_group": "P2_1/c", "share_of_atoms": 0.444, "formation_energy_eV_per_atom": -3.146, "structure_is_from": "the Materials Project"}], "energy_above_that_mixture_meV_per_atom": 22}, "structure": {"cell": {"a": 5.518, "c": 5.075}, "sites": [["Na", "1a", 0, 0, 0], ["Sr", "1d", "1/3", "2/3", 0.5], ["V", "1e", "2/3", "1/3", 0], ["F", "6l", 0.3742, 0.0428, 0.7831]], "relaxed_in": "r²SCAN+U (U = 1 eV on V)", "before_relaxation": {"source": "a calculated one from the Alexandria database", "space_group": "P312", "cell": {"a": 5.614, "c": 5.131}, "sites": [["Na", "1a", 0, 0, 0], ["Sr", "1d", "1/3", "2/3", 0.5], ["V", "1e", "2/3", "1/3", 0], ["F", "6l", 0.3747, 0.0416, 0.7814]]}}, "notes_on_the_results": {"notes": ["The lowest orders that were compared lie within 1 meV per magnetic atom of each other, so in this method the crystal would order only below about 10 K, if at all, unless other pairs of spins couple more strongly.", "Through its 6 F, Na shares edges with 3 V, and corners with 6 Sr. Through its 6 F, Sr shares corners with 6 Na and 6 V. Through its 6 F, V shares edges with 3 Na, and corners with 6 Sr.", "Another structure of this formula, one from the Materials Project in space group P2_12_12_1, lies 13 meV per atom below the crystal. That structure has a formation energy of −3.531 eV per atom and 14.4 Å³ per atom, and is listed with 36 atoms in its primitive cell. On its own mesh of k-points, that structure's gap is 1.9 eV in r²SCAN+U (a full calculation may find another magnetic order, and a gap that differs by about 1 eV).", "The magnetic order is undecided, since the lowest states are too close to rank with confidence.", "The gap depends on the order: in r²SCAN+U and on the same k-points, another state, with opposed spins and no net moment, has a gap that is 0.05 eV wider.", "Occupations of the d shells' natural orbitals, out of 1 for each spin, with U = 1 eV on V: V, majority 0.99 × 2, 0.20 × 2, 0.11 and minority 0.18 × 2, 0.09, 0.07 × 2.", "The electrons with a U may settle in several states, and this is the lowest that a search found in this cell.", "The band gap is indirect, from M to Γ. Both edges of the gap belong to the majority spin. The least direct gap within one spin lies at a point near k = (0, 0, 0.08). Here k is in the reciprocal axes of the conventional cell."]}, "run_times": {"relaxation_and_ground_state": ["The learned potential PET-OMat, first guess at the structure, which DFT may not use (9 atoms): 8 s on 4 vCPUs (Intel Xeon).", "r²SCAN+U single point, 10 runs: from 4 s (9 atoms, 4×4×4 k-mesh, light settings) to 28 s (9 atoms, 324 k-points, spin-polarised) on 4 vCPUs, summing to 2.1 min.", "r²SCAN+U single point, 2 runs (spin-polarised): 11 s (36 atoms, 16 k-points, light settings) and 14 s (18 atoms, 196 k-points) on 16 vCPUs.", "r²SCAN+U search for the lowest filling of the orbitals, 2 runs (9 atoms, 3×3×3 k-mesh, spin-polarised, light settings): 8 to 13 s each on 4 vCPUs.", "r²SCAN+U relaxation (9 atoms, 80 k-points, spin-polarised, 5 steps): 18 s on 4 vCPUs (Intel Xeon).", "r²SCAN+U single point with band energies (9 atoms, 392 k-points, bands at 67 k-points, spin-polarised): 16 s on 16 vCPUs (Intel Xeon).", "r²SCAN+U single point with band energies (9 atoms, 392 k-points, bands at 15 k-points, spin-polarised): 27 s on 4 vCPUs (Intel Xeon).", "Together these used 24 vCPU-minutes."]}}